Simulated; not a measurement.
{"formula": "C5H5BrCuIN2", "space_group": "P2_1/c", "property": "orbital make-up of the electronic states", "method": {"name": "r²SCAN+rVV10, with Löwdin's projections of the states", "program": "our DFT code", "known_error": "In our tests on 61 crystals, our DFT code and VASP agreed within 0.05 eV on a centre and 1 point on a share nine times in ten, but another choice of orbitals often changes a share by 10 to 60% of itself, and typically moves a centre by 0.1 eV, or by 0.3 for an early metal's d and 0.7 for a metal's p."}, "notes": ["Our DFT code projects the states on free atoms' orbitals, made orthogonal by Löwdin's method, and our own script averages over energy, so counts and shares are approximate.", "A shell's centre is the mean energy of the middle 80% of its filled states, over all its element's atoms, and its marks are the means around their 10% and 90% points. Its count includes its share of the bonds, so a formally empty shell has one too.", "What a shell has below the lowest energy that is counted, as in the 2s bands of N, O and F, is left out, so its count can be short.", "Energies are from the valence-band top, and states are counted down to −12 eV. A shell may have gaps between its marks, so its centre is a mean and needn't be a level. Weight in a distant band can pull a mark far out, and the centre too.", "The shares of the highest filled and the lowest empty state are means over any states that are degenerate with them. Those within 0.3 eV can differ, since a flatter band nearby can outweigh that state.", "The rest of the states lies in shells that aren't named, such as most elements' outer s, or in no orbital, as between the atoms. Most metals' empty p shells aren't projected on, so their neighbours' counts and shares take in part of that weight.", "These states are calculated without spin–orbit coupling, which would split Br 4p and I 5p.", "The remaining notes are on the crystal's structure and ground state.", "r²SCAN binds monovalent Cu in halides too weakly against divalent Cu and the metal, by 0.3 to 0.5 eV for each Cu atom in our tests against measurement. So it makes the real CuCl, CuBr and CuI unstable, and halides with less Cu too stable.", "r²SCAN+rVV10 puts Cu's and Ag's filled d levels too high, so such a compound's gap is typically 0.6 to 1.1 eV too narrow, and can close."], "structure": {"cell": {"a": 8.704, "b": 4.104, "c": 21.569, "beta": 97.64}, "sites": [["Cu", "4e", 0.0395, 0.1789, 0.207], ["C", "4e", 0.1698, 0.5404, 0.5968], ["C", "4e", 0.2799, 0.6291, 0.5597], ["C", "4e", 0.3502, 0.2519, 0.1632], ["C", "4e", 0.434, 0.54, 0.577], ["C", "4e", 0.4687, 0.1545, 0.1289], ["N", "4e", 0.2037, 0.1405, 0.149], ["N", "4e", 0.3829, 0.0485, 0.7138], ["H", "4e", 0.05, 0.6145, 0.5853], ["H", "4e", 0.2908, 0.5539, 0.2305], ["H", "4e", 0.4136, 0.7366, 0.3567], ["H", "4e", 0.4772, 0.5976, 0.2153], ["H", "4e", 0.4754, 0.1188, 0.9495], ["I", "4e", 0.1486, 0.1673, 0.3252], ["Br", "4e", 0.2194, 0.6471, 0.9834]], "relaxed_in": "r²SCAN+rVV10", "starting_structure": "a measured one from the Crystallography Open Database"}, "values": {"filled_shells": {"Cu 3d": {"electrons_per_atom": 9.8, "centre_eV": -1.31, "lower_mark_eV": -3.2, "upper_mark_eV": -0.4}, "C 2p": {"electrons_per_atom": 2.4, "centre_eV": -6.11, "lower_mark_eV": -9.3, "upper_mark_eV": -2.4}, "N 2p": {"electrons_per_atom": 3.5, "centre_eV": -6.1, "lower_mark_eV": -9.8, "upper_mark_eV": -2.1}, "H 1s": {"electrons_per_atom": 0.5, "centre_eV": -7.6, "lower_mark_eV": -9.9, "upper_mark_eV": -4.9}, "I 5p": {"electrons_per_atom": 5.5, "centre_eV": -3.06, "lower_mark_eV": -4.7, "upper_mark_eV": -0.5}, "Br 4p": {"electrons_per_atom": 5.0, "centre_eV": -3.73, "lower_mark_eV": -6.7, "upper_mark_eV": -2.4}}, "shares_within_0.3_eV_of_the_valence_band_top_percent": {"Cu 3d": 57, "I 5p": 38, "N 2p": 2, "C 2p": 1, "the rest": 2}, "shares_within_0.3_eV_of_the_conduction_band_bottom_percent": {"C 2p": 71, "N 2p": 20, "Cu 3d": 1, "I 5p": 1, "the rest": 6}, "shares_of_the_highest_filled_state_percent": {"Cu 3d": 50, "I 5p": 48, "C 2p": 1, "the rest": 1}, "shares_of_the_lowest_empty_state_percent": {"C 2p": 71, "N 2p": 20, "Cu 3d": 2, "I 5p": 1, "the rest": 6}}, "ground_state": {"method": "r²SCAN+rVV10", "program": "our DFT code", "energy_above_hull_meV_per_atom": 239, "magnetic_order": "none"}, "run_times": {"this_property": ["Our DFT code, r²SCAN+rVV10 single point with density of states (60 atoms, 54 k-points, 294-point k-mesh for the density of states): 3.0 min on 16 vCPUs (AMD EPYC)."]}}